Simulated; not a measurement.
{"formula": "NbSe2I2", "space_group": "C2/m", "property": "relaxed structure and formation energy", "method": {"name": "r²SCAN+rVV10", "program": "dft", "known_error": "On layered crystals in our tests, it missed measured formation enthalpies by 0.08 eV per atom and volumes by 1.9% on average. Its competing phases and elements may have used any of our builds. Put on one zero, their energies agreed within 0.13 meV per atom in nine of ten, but about one magnetic run in fifty ended in another state."}, "notes": ["A learned potential took the relaxation's first steps, and DFT finished it. No distortion of lower symmetry was looked for, except any that an order of spins or orbitals brings, so the crystal may be unstable against one.", "The values with spin–orbit coupling rest on a further run, with no atom moved. All the others leave it out.", "The hull is built from a list of measured and predicted phases of these elements, in the same method. Most of those were relaxed by a learned potential and then loosely by DFT, which in a few left the potential's cell as it was.", "In our tests the cohesive energies of 22 transition metals missed by 0.4 eV per atom on average, and a compound carries its elements' errors in proportion.", "A label such as Se1 counts that element's sites, in the structure's order.", "The formation energy is relative to bcc Nb, trigonal Se and solid I₂.", "The gap in r²SCAN+rVV10 is typically 20 to 30% too narrow, by our tests."], "caution": "Some of these results are doubtful; see the notes after them.", "structure": {"cell": {"a": 7.169, "b": 12.065, "c": 7.447, "beta": 109.97}, "sites": [["Nb", "4g", 0, 0.1211, 0], ["Se", "4i", 0.127, 0, 0.3131], ["Se", "4i", 0.3214, 0, 0.1247], ["I", "8j", 0.2352, 0.2031, 0.764]], "relaxed_in": "r²SCAN+rVV10", "before_relaxation": {"source": "a calculated one from the Materials Project", "space_group": "C2/m", "cell": {"a": 7.262, "b": 12.153, "c": 7.921, "beta": 110.95}, "sites": [["Nb", "4g", 0, 0.1212, 0], ["Se", "4i", 0.1319, 0, 0.297], ["Se", "4i", 0.3203, 0, 0.1187], ["I", "8j", 0.2283, 0.2036, 0.7751]]}}, "values": {"formation_energy_eV_per_atom": -0.677, "energy_above_hull_meV_per_atom": 0, "cohesive_energy_eV_per_atom": 3.69, "band_gap_eV": 1.16, "gap_is_direct": false, "least_direct_gap_eV": 1.24, "density_g_per_cm3": 5.54, "volume_Å3_per_atom": 30.27, "magnetic_order": "none", "formation_energy_with_spin_orbit_eV_per_atom": -0.668, "band_gap_with_spin_orbit_eV": 1.14, "least_direct_gap_with_spin_orbit_eV": 1.23, "dimensions_of_bonding": 2, "is_polar": false, "nearest_neighbours_Å": {"Se–Se": 2.29, "Nb–Se": 2.62, "Nb–I": 2.98}, "neighbours": {"Nb": "4 Se (2 at 2.62 and 2 at 2.64 Å), 1 Nb at 2.92 Å and 4 I (2 at 2.98 and 2 at 2.99 Å)", "Se1": "1 Se at 2.29 Å and 2 Nb at 2.64 Å", "Se2": "1 Se at 2.29 Å and 2 Nb at 2.62 Å", "I": "2 Nb at 2.98 and 2.99 Å (105° apart)"}, "lowest_mixture_of_other_formulas": [{"formula": "NbSeI3", "space_group": "C2/c", "share_of_atoms": 0.615, "formation_energy_eV_per_atom": -0.634, "structure_is_from": "the Materials Project"}, {"formula": "Nb2Se8I", "space_group": "I422", "share_of_atoms": 0.339, "formation_energy_eV_per_atom": -0.63, "structure_is_by_analogy": true}, {"formula": "NbSe2", "space_group": "P6_3/mmc", "share_of_atoms": 0.046, "formation_energy_eV_per_atom": -1.009, "structure_is_from": "the Materials Project"}], "energy_above_that_mixture_meV_per_atom": -27}, "notes_on_the_results": {"notes": ["Through its 4 Se and 4 I, Nb shares a face with 1 Nb, and edges with 2 Nb.", "The strongest bonds, judged by their lengths, form layers, and the shortest contact between those is Se–Se at 3.81 Å.", "Another structure of this formula, one built by analogy with a form of NbSe₂Br₂, in space group P-1, lies 1 meV per atom below the crystal, which counts as a tie, and has nearly the same volume.", "No lower state came from starting with parallel or opposed spins.", "The band gap is indirect, from a point near k = (0.01, 0.54, 0.48) to the zone-boundary point k = (0, 1, 0.5). At their nearest, the two edges' k-points lie 0.24 Å⁻¹ apart. The least direct gap lies at a point near k = (0, 0.84, 0.5). Here k is in the reciprocal axes of the conventional cell."]}, "run_times": {"relaxation_and_ground_state": ["r²SCAN+rVV10 single point, 4 runs (10 atoms): from 8 s (3×3×3 k-mesh) to 24 s (3×3×3 k-mesh, spin-polarised, light settings) on 4 vCPUs, summing to 51 s.", "r²SCAN+rVV10 relaxation (10 atoms, 32 k-points, 8 steps): 25 s on 4 vCPUs (Intel Xeon 6975P-C).", "r²SCAN+rVV10 relaxation (10 atoms, 135 k-points, 2 steps): 9 s on 16 vCPUs (AMD EPYC).", "r²SCAN+rVV10 single point with band energies, 3 runs (10 atoms, 32 k-points): from 16 s (bands at 58 k-points) to 32 s (bands at 54 k-points) on 4 vCPUs, summing to 67 s.", "r²SCAN+rVV10+SOC single point with band energies (10 atoms, 3×3×3 k-mesh, bands at 12 k-points): 21 s on 4 vCPUs (Intel Xeon 6975P-C).", "Together these used 13 vCPU-minutes."]}}